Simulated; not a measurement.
{"fragment": "CuCl", "formula": "CuCl", "covered_by": "Al*, 23 in the cell, or 15.7 a nm²", "face": "θ-CuAl₂(001)", "about": "Part of a network of reactions for the thermal atomic layer deposition of CuAl2 on itself. The slab was cut from the crystal at rev-vdW-DF2's lattice (a = 6.044, c = 4.870 Å), and is 7.1 Å thick, with its lowest 55% of atoms held and Al outermost. In rev-vdW-DF2 it had the lowest surface energy of 29 endings of 9 low-index faces that aren't polar, each in its smallest cell, at chemical potentials midway between those of the film's equilibria with its two neighbouring solids. In rev-vdW-DF2's tests of this slab with Cl, CO and an adatom, a finer k-mesh than the energies' moved an energy of adsorption by up to 0.07 eV (5.8%), a wider cell (where the site was the same) by 0.02 eV (1.8%), and more held layers by 0.10 eV (8.0%), where the percentages are of those energies' mean size. The film is taken to be this form of the crystal, though it may grow in another, or be amorphous.", "method": "Plane-wave PAW DFT in our DFT code. rev-vdW-DF2 made the structures and vibrations, from starts that learned potentials proposed, and r²SCAN+rVV10, optB88-vdW and RPBE are single points on those structures. optB88-vdW is close kin to rev-vdW-DF2, so their agreement shows little. RPBE has no dispersion, so it binds large fragments too weakly, to the slab and to each other. A star marks what is adsorbed. Energies are electronic, with no zero-point energy unless they say so. PET-MAD ran with D3 dispersion. The slab is Al64Cu24, with its lowest 48 atoms held, in a cell of 1.46 nm² by 25 Å, with a dipole correction. Its k-mesh is 3×3 for structures and 3×3 for energies, which are extrapolated from a Gaussian smearing of 0.2 eV. Each energy had a search for lower electronic states. rev-vdW-DF2's also tested for a magnet, and the other methods have spin only where it found one. In a bond or a structure the slab's atoms are marked (s) and the layer's (l), and z is from the slab's highest atom under the layer alone. Atoms count as bonded within 1.22 times the sum of their covalent radii plus 0.1 Å, and hollows of different stacking aren't told apart. Wavenumbers are with the slab held still, so by the reduced mass the stretch of a bond to one of its atoms is too low, by up to about half where that atom is much the lighter. The layer is held still too, so the stretch of a heavy atom's bond to one of its light atoms can be several times too low. The layer serves as the surface. Its atoms stay near their places in the lowest arrangement found in which all touch the slab, and none of the slab's moves by over about 1.8 Å. Each energy is taken against that layer alone. Whatever the equation names is added to the whole layer. Whether such a layer would form, or last at a process's temperature, isn't tested here.", "the_layer_alone_in_rev-vdW-DF2": {"copies_by_their_bonds": {"Al to 4 Al and 1 Cu": 7, "Al to 1 Al": 6, "Al to 2 Al": 5, "Al to 3 Al": 3, "no bond to the slab": 2}, "contacts_of_bonding_length_between_copies": {"Al–Al": 59}}, "known_errors": ["Against 9 binding energies of H, O and small molecules on Ru, Rh and Ir, derived from measurements, the mean absolute error was 0.33 eV (29% of the mean size) in rev-vdW-DF2, 0.49 (43%) in r²SCAN+rVV10, 0.33 (29%) in optB88-vdW and 0.29 (25%) in RPBE. In rev-vdW-DF2, all of them were too strong. RPBE's error is mostly that of NH₃ and two alkanes, which it binds too weakly or not at all. In rev-vdW-DF2, 7 differences between them of over 0.2 eV (0.61 on average) were 25% off, and 100% had the right sign. So rev-vdW-DF2 missed our pass mark (0.2 eV and 25%, with differences under 50% off and 85% right in sign). Trends between faces are barely tested. No measured case had a halogen, a precursor or a large ligand, or was on Mo or a compound.", "In all 26 whole reactions that were checked against tabulated enthalpies (of metal halides, carbonyls and RuO₄), all four methods put the way from the gaseous precursor to the film too far uphill, by a mean 1.6 to 1.9 eV a molecule (47% to 57% of the mean size). Their spread doesn't show this error, and how it's shared among the steps is unknown.", "That check is of clean faces. Among spectators only two values were checked, water's binding among O on Ru and CO's barrier to burning among O on Rh (with 0.44 of a layer, against the measured 0.5), and the mean absolute error was 0.18 eV (20% of the mean size) in rev-vdW-DF2, 0.33 (37%) in r²SCAN+rVV10, 0.18 (21%) in optB88-vdW and 0.27 (30%) in RPBE. These are too few for a pass.", "A lower arrangement may exist. A fragment that is no step's reactant has seldom had such a start.", "Of 161 random states and tops on covered faces, a search twice as long from another seed found one lower by over 0.1 eV for 29 (18%), by 1.12 eV at most, and only a higher one for 25. It found one for 1 of the 2 that had none.", "In 14 random cases with no spin in the narrower cells, VASP's r²SCAN+rVV10 gave the saddles' heights over their two ends within 0.008 eV of this program's on average (1.0% of their mean size), and 0.04 eV at worst."], "search": "The learned potential PET-MAD relaxed 40 starts, and then 16 changes to the lowest. The starts brought the free molecule down onto the layer, and as that could bond its centre to the surface, 24 more were docked. Another learned potential relaxed the lowest again, with more starts. DFT relaxed 5 of the proposed structures.", "reaction": "CuCl(g) → CuCl*", "its_energy_eV": {"covered": {"rev-vdW-DF2": -3.52, "r²SCAN+rVV10": -3.98, "optB88-vdW": -3.54, "RPBE": -2.78, "range": "1.20 eV, 35% of their mean size (0.46 eV without RPBE)", "signs": "agree"}}, "in_rev-vdW-DF2": {"bonded": "Cu to 6 Al; Cl to 1 Al", "bonds_to_the_slab_Å": {"Cu1–Al(l)": [2.43, 2.45, 2.56, 2.59, 2.61], "Cu1–Al(s)": [2.58], "Cl2–Al(l)": [2.27]}, "own_bonds_Å": {"Cu1–Cl2": 2.47}, "bader_charge_e": -1.93, "bader_charges_e": {"Cu1": -1.17, "Cl2": -0.76}, "work_function_eV": {"the_layer_alone": 4.32, "with_it": 4.41}, "structure_Å": "Cu1 0.00 0.00 2.44; Cl2 1.51 0.99 4.12; Al(s) -0.23 -0.48 -0.09; Al(l) 2.00 1.62 1.99; Al(l) -2.57 0.16 2.74; Al(l) -0.99 1.97 1.37; Al(l) 1.72 -1.60 1.41; Al(l) -1.24 -2.07 2.13"}, "notes": ["So that value says nothing of the layer's effect, and isn't given."], "doubts": ["Some of these results are doubtful; see the notes after them."], "notes_on_the_results": {"doubts": ["CuCl* moves distant atoms of the slab or the layer by up to 1.48 Å, so its energy may include a change of the face itself.", "In rev-vdW-DF2 2 of 5 starts of CuCl* didn't stay as they were. The lowest of those became Cu* + Cl*, 0.27 eV below the given state, which may be short-lived.", "On PET-MAD 7 of 40 starts of CuCl* broke up, so it may split as it lands. Its state is only the lowest that stayed whole."]}, "run_times": ["a search for a fragment's layers with the learned potential PET-MAD (116 atoms): 3,541 s on 16 vCPUs (AMD EPYC).", "anneals by molecular dynamics, and relaxations with a learned potential, and not DFT (111 atoms): 121 s on one shared H100.", "relaxations with a learned potential, and not DFT, 2 runs (111 to 113 atoms): 2 to 10 s each on one shared H100.", "rev-vdW-DF2 relaxation of a slab in our DFT code, 8 runs (111 atoms): 81 to 584 s each on 16 vCPUs (AMD EPYC, Intel Xeon).", "rev-vdW-DF2 single point on a slab in our DFT code, with a search for lower electronic states, 4 runs (111 to 113 atoms): 129 to 367 s each on 16 vCPUs (AMD EPYC, Intel Xeon).", "a search for a fragment's poses with the learned potential PET-MAD (113 atoms): 513 s on 16 vCPUs (AMD EPYC).", "rev-vdW-DF2 relaxation of a slab in our DFT code, 5 runs (113 atoms): 136 to 182 s each on 32 vCPUs (AMD EPYC).", "r²SCAN+rVV10 single point on a slab in our DFT code, with a search for lower electronic states, 2 runs (111 to 113 atoms): 148 to 208 s each on 16 vCPUs (AMD EPYC).", "optB88-vdW single point on a slab in our DFT code, with a search for lower electronic states, 2 runs (111 to 113 atoms): 70 to 190 s each on 16 vCPUs (AMD EPYC, Intel Xeon).", "RPBE single point on a slab in our DFT code, with a search for lower electronic states, 2 runs (111 to 113 atoms): 43 to 45 s each on 16 vCPUs (AMD EPYC).", "rev-vdW-DF2 force constants of an adsorbate by finite differences in our DFT code (113 atoms): 1,430 s on 16 vCPUs (Intel Xeon)."]}